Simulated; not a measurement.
{"formula": "K2NaCdCl5", "space_group": "Cmc2_1", "property": "refractive index and optical absorption", "method": {"name": "r²SCAN+rVV10 by independent particles, moved to HSE06's gap, without excitons, local fields, phonons or spin–orbit coupling", "program": "dft", "known_error": "In our tests on 54 crystals with direct gaps over 1.2 eV, it missed the refractive index measured below the gap by 3% on average, while Abbe numbers were about a quarter too high, and absorption near the edge was often only half the measured."}, "notes": ["The onsets rest on HSE06's gap, which is too narrow in such halides, and leave out excitons, which lower a real edge and so take back part of that error. In our tests on five, that gap lay from 1.5 eV under the measured edge of absorption to 0.3 above it.", "The remaining notes are on the crystal's structure and ground state.", "The gap of a halide in r²SCAN+rVV10 is typically 25 to 35% too narrow, by our tests."], "values": {"refractive_index_at_long_wavelengths": 1.65, "electronic_permittivity": 2.73, "refractive_index_at_589_nm": 1.68, "refractive_index_at_589_nm_by_polarisation": {"along a": 1.68, "along b": 1.68, "along c": 1.66}, "birefringence_at_long_wavelengths": 0.021, "birefringence_at_589_nm": 0.022, "abbe_number": 42, "onset_of_direct_absorption_at_1_per_μm_eV": 5.28, "onset_above_band_gap_eV": 0.19, "onset_of_direct_absorption_at_10_per_μm_eV": 5.94, "direct_absorption_at_589_nm_per_μm": 0, "efficiency_of_an_ideal_solar_cell_0.5_μm_thick_by_direct_absorption_percent": 0.0}, "structure": {"cell": {"a": 4.064, "b": 17.226, "c": 13.645}, "sites": [["K", "4a", 0, 0.0913, 0], ["K", "4a", 0, 0.1378, 0.3717], ["Na", "4a", 0, 0.4628, 0.214], ["Cd", "4a", 0, 0.2207, 0.6445], ["Cl", "4a", 0, 0.074, 0.6033], ["Cl", "4a", 0, 0.267, 0.0119], ["Cl", "4a", 0, 0.3025, 0.2703], ["Cl", "4a", 0, 0.3689, 0.674], ["Cl", "4a", 0, 0.4945, 0.8937]], "relaxed_in": "r²SCAN+rVV10", "starting_structure": "a calculated one from the Alexandria database"}, "ground_state": {"method": "r²SCAN+rVV10", "program": "dft", "energy_above_hull_meV_per_atom": 44, "magnetic_order": "none"}, "notes_on_the_results": {"notes": ["Every transition is moved up by 0.85 eV, which makes the least direct gap 5.09 eV, as in HSE06. That is also its band gap.", "The transition across r²SCAN+rVV10's least direct gap, at Γ, is weak: its Kane energy 2|p|²/m is 0.18 eV, as a mean over polarisations (0.53 along a, 0.00 along b and 0.00 along c). That is summed over the 2 transitions within about 0.03 eV of the lowest. The first transition at that point whose mean Kane energy is 1 eV or more lies 1.39 eV higher.", "Some polarisation reaches 1 per μm at 5.21 eV, and at 5.47 eV all of them do, a spread of 0.26 eV. By axis, it is first reached at 5.47 eV along a, 5.34 eV along b and 5.21 eV along c.", "Up to 12 eV, the mean ε₂, smoothed by 0.1 eV, has peaks of 3.4 at 8.3 eV and 3.7 at 10.6 eV."]}, "run_times": {"this_property": ["HSE06 single point with band energies (18 atoms, 12 k-points, bands at 3 k-points): 32 s on 16 vCPUs (Intel Xeon).", "r²SCAN+rVV10 single point with independent-particle optics (18 atoms, 48 k-points, 24-point k-mesh for the optics, 168 bands, k·p interpolation between the k-points): 4.0 min on 4 vCPUs (Intel Xeon).", "r²SCAN+rVV10 single point with independent-particle optics (18 atoms, 48 k-points, 1 k-point for the optics, 43 empty bands): 2.2 min on 4 vCPUs (Intel Xeon).", "Together these used 33 vCPU-minutes."]}}